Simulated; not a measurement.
{"formula": "KCoB4O6F3", "space_group": "P2_1/c", "property": "magnetic ground state among collinear orders", "method": {"name": "r²SCAN+U (U = 2.3 eV on Co)", "program": "dft", "known_error": "On oxides and halides with a U in our tests, it told rightly whether a magnet has a net moment or is an antiferromagnet in 158 of 184, missed measured ordered moments by 0.3 μB on average, and gave an order to 10 of 11 that really have none. Its competing phases and elements may have used any of our builds. Put on one zero, their energies agreed within 0.13 meV per atom in nine of ten, but about one magnetic run in fifty ended in another state."}, "notes": ["The moments are spins alone, and a site's is that within a sphere whose radius is about 0.4 of its atom's shortest bond.", "In our tests on oxides, the gap in r²SCAN with a U missed measured ones by 0.5 eV on average, and was about as often too wide as too narrow."], "caution": "Some of these results are doubtful; see the notes after them.", "values": {"magnetic_order": "ferromagnetic", "kind_of_order_is_decided_in_this_method": false, "net_moment_μB_per_formula_unit": 3.0, "magnetisation_T": 0.23, "site_moments_μB": {"Co": 2.64}, "list_of_orders": [{"order": "spins opposed in none of the Co–Co pairs at 4.17 Å, none at 4.39 Å and all at 9.11 Å", "energy_meV_per_magnetic_atom": 0.0}, {"order": "parallel spins", "energy_meV_per_magnetic_atom": 0}, {"order": "spins opposed in all of the Co–Co pairs at 4.17 Å, half at 4.39 Å and none at 9.11 Å", "energy_meV_per_magnetic_atom": 0.2}, {"order": "spins opposed in all of the Co–Co pairs at 4.17 Å, half at 4.39 Å and all at 9.11 Å", "energy_meV_per_magnetic_atom": 0.2}]}, "structure": {"cell": {"a": 9.113, "b": 7.584, "c": 8.76, "beta": 90.11}, "sites": [["K", "4e", 0.0152, 0.2298, 0.3732], ["Co", "4e", 0.491, 0.2363, 0.3792], ["B", "4e", 0.2952, 0.0807, 0.1223], ["B", "4e", 0.3018, 0.5903, 0.8763], ["B", "4e", 0.3036, 0.0808, 0.626], ["B", "4e", 0.3568, 0.5823, 0.3754], ["O", "4e", 0.3373, 0.0598, 0.2808], ["O", "4e", 0.3444, 0.2494, 0.0628], ["O", "4e", 0.355, 0.5626, 0.0311], ["O", "4e", 0.3573, 0.5665, 0.5306], ["O", "4e", 0.362, 0.0645, 0.7844], ["O", "4e", 0.3642, 0.7455, 0.31], ["F", "4e", 0.1379, 0.0663, 0.1055], ["F", "4e", 0.1459, 0.6187, 0.8781], ["F", "4e", 0.1469, 0.0713, 0.6429]], "relaxed_in": "r²SCAN+U (U = 2.3 eV on Co)", "starting_structure": "a measured one from the Crystallography Open Database"}, "ground_state": {"method": "r²SCAN+U", "program": "dft", "energy_above_hull_meV_per_atom": 0}, "notes_on_the_results": {"notes": ["By their coarse meshes of k-points, the list's energies can be several meV off.", "The lowest orders that were compared lie within 1 meV per magnetic atom of each other, so in this method the crystal would order only below about 10 K, if at all, unless other pairs of spins couple more strongly.", "The magnetic order is undecided, since the lowest states are too close to rank with confidence. One of them has opposed spins and no net moment, and the values are for another.", "This is the lowest state found from 14 collinear starts. The list's distances and energies, per Co, are from rougher runs with fewer k-points, on the structure relaxed from parallel spins. In the rougher runs, an opposed order at +0.2 meV per Co has a gap in r²SCAN+U that is 0.05 eV wider than parallel spins'. The list leaves out further states, from +0.2 up.", "The electrons with a U may settle in several states, and this is the lowest that a search found in this cell."]}}